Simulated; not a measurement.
{"formula": "Sr2YNpO6", "space_group": "P2_1/c", "property": "magnetic ground state among collinear orders", "method": {"name": "r²SCAN", "program": "dft", "known_error": "On compounds of Ce, Yb and the actinides in our tests, it told rightly whether a magnet has a net moment or is an antiferromagnet in 29 of 41, and gave moments to 30 of 43 that have no magnetic order."}, "notes": ["The moments are spins alone, and a site's is that within a sphere whose radius is about 0.4 of its atom's shortest bond.", "A label such as O2 counts that element's sites, in the structure's order.", "The values with spin–orbit coupling rest on a further run, with no atom moved and the spins started along c. All the others leave it out. A small change in an actinide's spin doesn't show that the coupling matters little.", "A partly filled 5f shell has several states in r²SCAN, and a calculation can end in one that is up to 0.1 eV per atom above the lowest, with another gap and another ranking of the magnetic orders.", "The moments on neptunium are the spins alone, without the orbital moment, which opposes the spin and is usually as large or larger. The real moments on neptunium, and their order, may be quite different, or they may vanish.", "r²SCAN puts the filled 5f levels of neptunium too high and the empty ones too low, so the real gap may be much wider than r²SCAN's, as it was by 1.5 to 2 eV in our tests of three dioxides.", "With spin–orbit coupling a gap in r²SCAN is usually too narrow, so it needn't be nearer the real one than the gap without."], "caution": "Some of these results are doubtful; see the notes after them.", "values": {"magnetic_order": "antiferromagnetic", "kind_of_order_is_decided_in_this_method": false, "net_moment_μB_per_formula_unit": 0.0, "site_moments_μB": {"Np": [1.82, -1.82], "O2": [0.04, -0.04], "O3": [0.03, -0.03]}, "with_spin_orbit": {"sizes_of_spin_moments_μB": {"Np": 1.68}}, "without_it_on_the_same_k_points": {"sizes_of_spin_moments_μB": {"Np": 1.82}}, "list_of_orders": [{"order": "the ground state's order (spins opposed in all of the Np–Np pairs at 5.95 Å, none at 5.98 Å, all at 6.00 Å and none at 6.06 Å)", "energy_meV_per_magnetic_atom": -0.3}, {"order": "spins opposed in all of the Np–Np pairs at 5.95 Å, all at 5.98 Å, none at 6.00 Å and none at 6.06 Å", "energy_meV_per_magnetic_atom": -0.1}, {"order": "spins opposed in none of the Np–Np pairs at 5.95 Å, half at 5.98 Å, half at 6.00 Å and none at 6.06 Å", "energy_meV_per_magnetic_atom": -0.1}, {"order": "spins opposed in none of the Np–Np pairs at 5.95 Å, half at 5.98 Å, half at 6.00 Å and all at 6.06 Å", "energy_meV_per_magnetic_atom": -0.1}, {"order": "parallel spins", "energy_meV_per_magnetic_atom": 0}]}, "structure": {"cell": {"a": 5.95, "b": 6.056, "c": 10.318, "beta": 124.94}, "sites": [["Sr", "4e", 0.2592, 0.044, 0.7493], ["Y", "2a", 0, 0, 0], ["Np", "2d", 0.5, 0, 0.5], ["O", "4e", 0.1572, 0.0371, 0.2567], ["O", "4e", 0.258, 0.6954, 0.0486], ["O", "4e", 0.3571, 0.2114, 0.0544]], "relaxed_in": "r²SCAN", "starting_structure": "a calculated one from the Alexandria database"}, "ground_state": {"method": "r²SCAN", "program": "dft", "energy_above_hull_meV_per_atom": 0}, "notes_on_the_results": {"notes": ["By their coarse meshes of k-points, the list's energies can be several meV off.", "The lowest orders that were compared lie within 1 meV per magnetic atom of each other, so in this method the crystal would order only below about 10 K, if at all, unless other pairs of spins couple more strongly.", "The magnetic order is undecided, since the lowest states are too close to rank with confidence. One of them has a net moment of 2.0 μB per formula unit, and the values are for another. Spins are opposed in all of the Np–Np pairs at 5.95 Å and in none at 5.98 Å. The spins form alternating (100) layers, 4.9 Å apart.", "This is the lowest state found from nine collinear starts. The list's distances and energies, per Np, are from rougher runs with fewer k-points, on the structure relaxed from parallel spins. With the full k-points, and relaxed only where that promised a gain, this state lies 0.3 meV per Np below parallel spins. Relaxing this order promised next to no gain, so its structure is the one to which the parallel start relaxed. The gap depends on the order: in r²SCAN and on the same k-points, another state, with a net moment of 2.0 μB per formula unit, has a gap that is 0.10 eV narrower. The list leaves out further states, from 0.0 up.", "The ground state's band edges weren't searched for again with spin–orbit coupling, so its gap with that may be too wide."]}}